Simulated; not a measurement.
{"formula": "Fe4SnSb12", "space_group": "Im-3", "property": "electric field gradients and quadrupole couplings", "method": {"name": "r²SCAN", "program": "dft", "known_error": "In our tests on 74 crystals, none a known magnet or with a U, 83 quadrupole couplings lay typically 10% from the measured ones, but small ones can be far off, and in four salts with nearly degenerate d orbitals Fe's Mössbauer splittings were mostly 1.6 to 3 times too large."}, "notes": ["The gradients are for atoms at rest. Vzz is the tensor's principal value of largest size. A coupling is the size of eQVzz/h, for the isotope's tabulated quadrupole moment Q (Stone, IAEA, INDC(NDS)-0833, 2021).", "Spin–orbit coupling is left out, which can move the gradients at and beside Sn and Sb. In our tests it moved some heavy elements' by next to nothing, and Bi's in Bi₂Se₃ by over half.", "The gradients are those of the magnetic state, whose order, uneven filling of the orbitals or slight distortion can give a site a gradient or an asymmetry that the structure's symmetry forbids. Where it makes a site's atoms differ, the largest is given. An NQR line leaves out the hyperfine field of that order, which would split it.", "The remaining notes are on the crystal's structure and ground state.", "r²SCAN puts the magnetic metals Cr, Fe and Co too low in energy beside many of their compounds, so one that has been made can seem unstable, most of all where that element is among its competing phases.", "r²SCAN can give a metal moments that are too large, or that the real one lacks, and can choose the wrong order."], "caution": "Some of these results are doubtful; see the notes after them.", "values": {"sites": {"Fe": {"Vzz_1e21_V_per_m2": 5.78, "asymmetry": 0.0}, "Sn": {"Vzz_1e21_V_per_m2": 0.0}, "Sb": {"Vzz_1e21_V_per_m2": -19.7, "asymmetry": 0.67, "Vzz_axis": "along ⟨100⟩", "isotope": "121Sb", "quadrupole_coupling_size_MHz": 259, "highest_NQR_line_MHz": 72.4}}}, "structure": {"cell": {"a": 9.247}, "sites": [["Fe", "8c", 0.25, 0.25, 0.25], ["Sn", "2a", 0, 0, 0], ["Sb", "24g", 0, 0.1578, 0.3361]], "relaxed_in": "r²SCAN", "starting_structure": "a calculated one from the Alexandria database"}, "ground_state": {"method": "r²SCAN", "program": "dft", "energy_above_hull_meV_per_atom": 87, "magnetic_order": "antiferromagnetic"}, "notes_on_the_results": {"notes": ["By Löwdin's projections, Sb's p orbital along the axis of Vzz holds 1.24 electrons, and the two across it 1.05 each on average. These counts move charge from anions to cations, so they compare only between sites with like neighbours, and to about 0.03 electron. In our tests an imbalance of under 0.2 electron followed the gradient poorly.", "At Fe, a coarser mesh of k-points may change the gradient by up to a quarter, or by 0.04 × 10²¹ V/m² where it is small."]}, "run_times": {"this_property": ["r²SCAN single point with electric field gradients, 2 runs (34 atoms, spin-polarised): 51 s (5×5×5 k-mesh) and 67 s (128 k-points) on 16 vCPUs (AMD EPYC).", "r²SCAN single point (34 atoms, 108 k-points, spin-polarised): 70 s on 16 vCPUs (AMD EPYC).", "Together these used 50 vCPU-minutes."]}}